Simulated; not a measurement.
{"formula": "Cu2ZnGeTe4", "space_group": "I-4", "property": "Bader charges", "method": {"name": "r²SCAN+rVV10, with Bader's analysis of the density", "program": "our DFT code", "known_error": "In our tests on over 100 crystals, our DFT code's and VASP's mean charges of an element differed by 0.01 e in the median, and by about 0.3 e at most, in perchlorates, where our DFT code's match a calculation with all the electrons."}, "notes": ["A Bader charge is not an oxidation state: in a salt it's usually smaller, and in an alloy it also counts how the atoms share the space.", "Our own script averages the atoms' charges, and gives any maximum of the density on a bond between two like atoms of a non-metal or metalloid to those atoms.", "Electrons between the atoms, as in an electride, count as an atom's unless the density has a maximum there.", "The values leave out spin–orbit coupling.", "The remaining notes are on the crystal's structure and ground state.", "r²SCAN+rVV10 puts Cu's and Ag's filled d levels too high, so such a compound's gap is typically 0.6 to 1.1 eV too narrow, and can close."], "values": {"mean_charges_e": {"Cu": 0.21, "Zn": 0.55, "Ge": 0.43, "Te": -0.35}, "mean_basin_volumes_Å3": {"Cu": 16.8, "Zn": 16.8, "Ge": 21.1, "Te": 35.6}}, "structure": {"cell": {"a": 5.992, "c": 11.922}, "sites": [["Cu", "2a", 0, 0, 0], ["Cu", "2c", 0, 0.5, 0.25], ["Zn", "2b", 0, 0, 0.5], ["Ge", "2d", 0, 0.5, 0.75], ["Te", "8g", 0.239, 0.2491, 0.1236]], "relaxed_in": "r²SCAN+rVV10", "starting_structure": "a calculated one from the Materials Project"}, "ground_state": {"method": "r²SCAN+rVV10", "program": "our DFT code", "energy_above_hull_meV_per_atom": 11, "magnetic_order": "none"}, "run_times": {"this_property": ["Our DFT code, r²SCAN+rVV10 single point with Bader charges (8 atoms, 432 k-points): 22 s on 16 vCPUs (AMD EPYC)."]}}